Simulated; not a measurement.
{"formula": "Tl2Fe2Cl7", "space_group": "Cm", "property": "band gap", "method": {"name": "HSE06, without phonons or spin–orbit coupling, but for the values that name the coupling", "program": "dft", "known_error": "In our tests on 44 magnetic insulators of 3d metals, HSE06 missed the measured gap, mostly an edge of absorption, by 0.7 eV on average, and was usually too wide."}, "notes": ["Those differ slightly, which adds to the error of any difference between the runs, and can by itself fail a check.", "Whether the gap is direct is judged in the zone of the magnetic cell, which is twice as large as the crystal's primitive cell and folds its bands.", "That is with the moments along c, and is only an estimate, since a magnet's band edges may be other states in the two methods.", "The remaining notes are on the crystal's structure and ground state.", "r²SCAN+U+rVV10 can choose the wrong magnetic order, or give one to a crystal that really has none.", "With a U, an order of the d orbitals can distort a crystal far more than it really does."], "caution": "The crystal's structure or ground state is in some doubt; see the notes after the results.", "values": {"band_gap_eV": 2.39, "gap_type": "indirect, but nearly direct", "least_direct_gap_eV": 2.4, "band_gap_with_spin_orbit_eV": 2.37, "sizes_of_the_largest_moments_within_atomic_spheres_μB": {"Fe": 3.93, "Cl": 0.15}}, "structure": {"cell": {"a": 9.98, "b": 10.387, "c": 6.588, "beta": 105.95}, "sites": [["Tl", "4b", 0, 0.2425, 0], ["Fe", "2a", 0.249, 0, 0.4483], ["Fe", "2a", 0.6655, 0, 0.533], ["Cl", "2a", 0.0193, 0, 0.3594], ["Cl", "2a", 0.3362, 0, 0.7955], ["Cl", "2a", 0.6471, 0, 0.1875], ["Cl", "4b", 0.1846, 0.3146, 0.7087], ["Cl", "4b", 0.3199, 0.1721, 0.3081]], "relaxed_in": "r²SCAN+U+rVV10 (U = 2.5 eV on Fe)", "starting_structure": "a calculated one from the Open Quantum Materials Database"}, "ground_state": {"method": "r²SCAN+U+rVV10", "program": "dft", "energy_above_hull_meV_per_atom": 86, "band_gap_eV": 1.86, "band_gap_with_spin_orbit_eV": 1.84, "magnetic_order": "antiferromagnetic"}, "notes_on_the_results": {"notes": ["The gap with spin–orbit coupling is HSE06's, less the 0.02 eV that the coupling takes from the gap in r²SCAN+U+rVV10 on this structure.", "The remaining notes are on the crystal's structure and ground state.", "The crystal's relaxation moved far from the starting structure.", "The crystal's relaxation began in space group C2/m with 11 atoms in the primitive cell, and didn't keep that symmetry."]}, "run_times": {"this_property": ["HSE06 single point with band energies (22 atoms, 12 k-points, bands at 3 k-points, spin-polarised): 77 s on 32 vCPUs (Intel Xeon).", "PBEsol+U single point (22 atoms, 4 k-points, spin-polarised): 19 s on 4 vCPUs (Intel Xeon).", "PBEsol+U single point (22 atoms, 4 k-points, spin-polarised): 7 s on 16 vCPUs (Intel Xeon).", "PBEsol+U search for the lowest filling of the orbitals (22 atoms, 4 k-points, spin-polarised, light settings): 81 s on 4 vCPUs (Intel Xeon).", "HSE06 single point with band energies (22 atoms, 12 k-points, bands at 3 k-points, spin-polarised): 38 min on 32 vCPUs (Intel Xeon).", "Together these used 21 vCPU-hours."]}}